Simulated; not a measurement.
{"formula": "PrBO3", "space_group": "Pnma", "property": "point defect", "of": {"defect": "Be on B's site"}, "method": {"name": "r²SCAN supercell at one k-point, searched from several starting structures in PBEsol, corrected for its size, and set against HSE06's band edges", "program": "VASP 6.6.1, with our DFT code for the band edges and the permittivity, and pydefect 0.10.1 for the correction", "known_error": "Twenty-four acceptors' levels were 0.26 eV from measured ones on average, and mostly too deep, and localised holes were up to 0.8 eV too deep; formation energies were 0.5 eV off for Schottky and Frenkel pairs, nearly all in halides, and a like calculation of neutral oxygen vacancies was 0.8 eV off."}, "notes": ["Charges from +1 to −1 were calculated, in a supercell of 80 atoms whose images lie 10.1 Å apart. There, at one mean-value k-point, away from Γ, VASP relaxed nine defect structures with PBEsol, and then, with r²SCAN, the best at each charge that the defect held. A relaxation stops, often at its first step in the second functional, once it is predicted to gain under 4 meV more in the first or 8 meV in the second, and that gain is counted. One that runs out of steps may have up to 50 meV left. The size correction (after Kumagai and Oba) uses a static permittivity of 11.2 to 14.6 by axis.", "Aligned by the mean electrostatic potential, HSE06's valence-band top lies 0.80 eV below r²SCAN's, and its conduction-band bottom 0.31 eV above r²SCAN's, whose gap is 5.24 eV with the supercell's settings. The 4f electrons of Pr are held in the core, so any band edge, level or trapping that they would bring is left out. Unless it is said below, a deep level stays put while those edges move, so its depth changes by that edge's shift.", "The competing phases have Pr only as trivalent, so a real phase with another valence could raise the defect's least cost.", "A real Pr ion may take a hole itself, and turn tetravalent, so a state or level that has holes on other atoms may not be real.", "The remaining notes are on the crystal's structure and ground state.", "Pr is calculated as trivalent, with its 4f electrons held in the core, so their moment and levels are left out. Its PAW file is pslibrary's, regenerated with an added f projector that was set by agreement with VASP.", "Pr's filled 4f level can really lie above the anions' bands, and narrow the gap greatly.", "The gap in r²SCAN is usually too narrow, unless a real 4f level lies inside it."], "caution": "Some of these results are doubtful; see the notes after them.", "values": {"host_band_gap_eV": 6.34, "stable_charges": [1, 0, -1], "transition_levels": [{"charges": "+1/0", "above_valence_band_eV": null, "below_conduction_band_eV": null}, {"charges": "0/-1", "above_valence_band_eV": 1.33, "below_conduction_band_eV": 5.01, "kind": "hole localised at the defect"}], "formation_energy_with_fermi_level_at_valence_band_top_eV": {"+1": 1.65, "0": 1.86, "-1": 3.19}, "formation_energy_with_fermi_level_in_mid_gap_eV": 0.02, "growth_for_these_energies": {"favours_the_defect": "most", "chemical_potentials_from_elements_at_0_K_eV": {"Be": -4.86, "B": -5.86}, "in_equilibrium_with": ["O₂ gas at 1000 K and 1 bar", "solid Pr₂O₃ from the Materials Project", "solid BeO from the Materials Project"]}, "unpaired_electrons": {"+1": 0, "0": 1, "-1": 0}, "capture_of_a_carrier": {"charge_before": 0, "captures": "electron", "zero_phonon_line_eV": 5.01, "relaxation_energy_eV": 1.49, "mean_phonon_energy_meV": 64, "huang_rhys_factor": 23.2, "classical_barrier_to_nonradiative_capture_eV": 2.08, "emission_peak_if_radiative_eV": 3.52, "emission_width_at_300_K_eV": 0.79}}, "structure": {"cell": {"a": 5.799, "b": 5.074, "c": 8.178}, "sites": [["Pr", "4c", 0.2428, 0.25, 0.0846], ["B", "4c", 0.0837, 0.25, 0.7384], ["O", "4c", 0.0992, 0.25, 0.5717], ["O", "8d", 0.0878, 0.0167, 0.8234]], "relaxed_in": "r²SCAN", "starting_structure": "a calculated one from the Materials Project"}, "ground_state": {"method": "r²SCAN", "program": "our DFT code", "energy_above_hull_meV_per_atom": 0, "magnetic_order_without_4f_moments": "none"}, "notes_on_the_results": {"notes": ["The level (+1/0) isn't settled, since if the localised hole comes out too deep, it comes out too near the valence band. The crossing (+1/−1) doesn't depend on that, and lies 0.77 eV above the valence-band top. At the level (0/−1) the hole is localised on a pair of O that were 2.57 Å apart. Its energy is taken from the orbital that it empties, in the distorted cell with that orbital filled, since r²SCAN would spread it out, and moves with the valence-band top from r²SCAN to HSE06.", "At a charge of −1, it has 3 O at 1.51 Å, where B had 3 O at 1.37 Å. At a charge of +1, it has 3 O at 1.40 to 1.52 Å, where B had 3 O at 1.37 Å, and lies 0.3 Å off the site, and one O atom has moved 0.8 Å off its site, and two O have formed a bond of 1.55 Å. At a charge of 0 the defect has the localised hole. It is shared by two O, which close from 2.57 to 2.32 Å and hold 42% of its orbital each.", "At a charge of 0 the defect can capture an electron from the conduction-band bottom, which frees 5.01 eV. The atoms then move, by 3.5 amu^½ Å in mass-weighted distance, and give 1.49 eV to phonons, so the emission peaks at 3.52 eV. Of that relaxation, 0.43 eV is the correction for the cell's size, mostly for the ions' polarisation beyond it. The motion and its forces are only those within the cell. By the forces that set off that motion, the phonons' mean energy is 64 meV, and so the Huang–Rhys factor is 23. That makes the band 0.73 eV wide at half its height in the cold, and 0.79 eV at 300 K. The two states' parabolas cross 2.1 eV up, which is the classical barrier to capture without light. Any error in HSE06's gap passes into these energies. Stiff modes rule the phonons' mean energy, so the Huang–Rhys factor is a lower bound. The electron is taken from its band's edge, though by this method it first traps itself in this crystal, by 0.69 eV, which would lower the zero-phonon line by as much. In our tests in GaN, this method's emission peaks were 0.15 to 0.9 eV too low.", "By this method a hole also traps itself in the perfect crystal, by 0.58 eV, so no more than the rest of its depth binds it to the defect.", "These numbers aren't settled, and are only for information. Counted from the valence-band top, the runs put the level (+1/0) at 0.21 eV.", "O₂ is taken as no richer than at 1000 K and 1 bar, and all else is at 0 K. With the Fermi level less than 3.15 eV below the conduction-band bottom its energy is below zero, so it would form until it had pushed the Fermi level back.", "The charge 0 may not be stable, since its hole moves with a band edge that may lie far beyond HSE06's. This Be has no valence electron left to give once the defect's charge is −1, so at +1 the further holes are on the host's atoms. Only the nearest neighbours are listed, so longer bonds may be left out. HSE06 often makes so wide a gap too narrow, by a few tenths of an eV or, in the widest, by over 2 eV, so levels may lie further from one edge or both than is given, and one just inside the true gap may be missed. The edges' error also passes into the formation energies of charged states, and of those with a shallow or localised carrier.", "The remaining notes are on the crystal's structure and ground state.", "Only estimates put some other structures of this formula higher, so one may still be lower. They rest on stored DFT results in VASP's r²SCAN, shifted by a fit to the scale of our DFT code's r²SCAN. Only the shift depends on structures that a learned potential relaxed."]}, "run_times": {"this_property": ["Our DFT code, r²SCAN single point (20 atoms, 36 k-points): 9 s on 4 vCPUs (AMD EPYC).", "Our DFT code, HSE06 single point with band energies (20 atoms, 24 k-points, bands at 1 k-point): 40 s on 16 vCPUs (AMD EPYC).", "Our DFT code, r²SCAN single point with band energies (20 atoms, 90 k-points, bands at 4 k-points): 12 s on 4 vCPUs (AMD EPYC).", "Our DFT code, r²SCAN DFPT Γ-point phonons, permittivity and Born charges with their ground state (20 atoms, 36 k-points, 144-point k-mesh for the field's response in a reduced basis): 3.3 min on 16 vCPUs (AMD EPYC).", "pydefect, finite-size charge corrections, 12 runs: 2 to 4 s each on 4 vCPUs, summing to 35 s.", "Its runs, timed or not, include those on the perfect crystal, and any on an element, but not those behind its hull of competing phases."]}}